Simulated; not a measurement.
{"formula": "Ag4Au3Ga", "space_group": "Immm", "property": "Bader charges", "method": {"name": "r²SCAN, with Bader's analysis of the density", "program": "our DFT code", "known_error": "In our tests on over 100 crystals, our DFT code's and VASP's mean charges of an element differed by 0.01 e in the median, and by about 0.3 e at most, in perchlorates, where our DFT code's match a calculation with all the electrons."}, "notes": ["Sites are numbered by element in the order of the structure's list, and are given only where an element's atoms differ by 0.05 e or more.", "A Bader charge is not an oxidation state: in a salt it's usually smaller, and in an alloy it also counts how the atoms share the space.", "Our own script averages the atoms' charges, and gives any maximum of the density on a bond between two like atoms of a non-metal or metalloid to those atoms.", "Electrons between the atoms, as in an electride, count as an atom's unless the density has a maximum there.", "The values leave out spin–orbit coupling."], "structure": {"cell": {"a": 4.643, "b": 4.713, "c": 12.651}, "sites": [["Ag", "4i", 0, 0, 0.2493], ["Ag", "4j", 0.5, 0, 0.1228], ["Au", "2a", 0, 0, 0], ["Au", "4j", 0.5, 0, 0.3777], ["Ga", "2c", 0.5, 0.5, 0]], "relaxed_in": "r²SCAN", "starting_structure": "a calculated one from the Alexandria database"}, "values": {"mean_charges_e": {"Ag": 0.11, "Au": -0.32, "Ga": 0.51}, "charges_of_unlike_sites_e": {"Au1": -0.22, "Au2": -0.36}, "mean_basin_volumes_Å3": {"Ag": 16.5, "Au": 19.3, "Ga": 14.2}}, "ground_state": {"method": "r²SCAN", "program": "our DFT code", "energy_above_hull_meV_per_atom": 79, "magnetic_order": "none"}, "notes_on_the_results": {"notes": ["The remaining notes are on the crystal's structure and ground state.", "The crystal's relaxation began in space group C2/m with 8 atoms in the primitive cell, and ended within 0.03 Å of the higher symmetry of space group Immm."]}, "run_times": {"this_property": ["Our DFT code, r²SCAN single point with Bader charges (8 atoms, 600 k-points): 11 s on 16 vCPUs (AMD EPYC)."]}}